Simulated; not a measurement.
{"material": "amorphous SiO₂/largely crystalline HfO₂ with an oxide layer of 75% Sn and 25% Ce", "family": "dipole layers between amorphous silica and largely crystalline hafnia", "design": {"dopant": "Sn", "codopant": "Ce", "share": 25}, "added_cations_1e14_per_cm2": {"Ce": 1.81, "Sn": 5.44}, "method": "Learned potentials made this structure. NEP89 quenched the two films, and PET-MAD relaxed them, and then, with every mass set to 25 u, melted the middle of the stack at 5000 K, held it at 3200 K for 4.5 ps, cooled it to 1400 K in 9 ps and then to 100 K, and relaxed it. r²SCAN at 500 eV (PAW, Γ point, dipole correction) then relaxed it for up to 12 steps, towards 0.12 eV/Å. Atoms tagged 0 stayed where the potentials put them, and those tagged 2 moved as one body. The undoped stacks' and crystalline oxides' values were calculated beforehand in the DFT code, with the same PAW files. A threshold shift is the vacuum step of a blank, which is the same stack with a layer of HfO₂, less this stack's.", "check_against_measurements": "This method missed its check: for six elements, differences between mean shifts were 0.32 V off, where 0.25 was allowed and predicting no change gives 0.44. That supports a large change's direction, and not its size. The other quantities are unchecked. No measured shift was compared for Ce. No measured shift was compared for Sn.", "limits": "There is no silicon channel, gate metal or fixed charge, and the layer was put at the interface by hand. The potentials have no explicit long-range electrostatics. PET-MAD's energies favour large dipoles more than r²SCAN's do, so it probably exaggerates differences between layers. The slab's free faces can set its gap. The melt's height is fixed by an assumed volume for each oxide, which the added thickness mostly repeats.", "note": "This is one small glass. Its step scatters from glass to glass by 0.6 to 1.2 V, depending on the layer, so only the mean of many is a prediction. A state's shares are as the DFT code divides it among the atoms, and another division would give other shares.", "zero_of_the_shifts": "The blank only adds HfO₂ to HfO₂, which should shift nothing, yet its vacuum step lies 0.26 ± 0.05 V from that of the stack with no layer, for an unknown cause. So the zero of these shifts is unsure by about that much, and those from the blank were mostly more negative than the measured ones. This layer's mean shift is negative from the blank and positive from the stack with no layer, so the calculation doesn't show which way it moves a threshold.", "threshold_shift_of_all_cells_V": {"mean": -0.17, "standard_error": 0.061, "cells": 120, "mean_from_the_stack_with_no_layer": 0.108}, "r2SCAN": {"vacuum_step_hafnia_less_silica_eV": -0.947, "slab_gap_eV": 1.17, "highest_filled_state_shares": {"Si": 0.0, "O": 0.95, "Hf": 0.05, "Sn": 0.0, "Ce": 0.0}, "lowest_empty_state_shares": {"Si": 0.0, "O": 0.04, "Hf": 0.0, "Sn": 0.0, "Ce": 0.96}, "threshold_shift_V": -0.654, "largest_force_left_eV_per_angstrom": 0.101, "dopants": {"Ce": {"effective_coordination_number": 4.61, "oxygen_bond_angstrom": 2.213, "share_of_its_oxygens_on_Si": 0.11, "share_of_its_oxygens_on_Hf": 0.56}, "Sn": {"effective_coordination_number": 5.05, "oxygen_bond_angstrom": 2.029, "share_of_its_oxygens_on_Si": 0.31, "share_of_its_oxygens_on_Hf": 0.66}}, "Si_O_Si_bridges": 43, "oxygens_on_one_Si": 10, "O_O_bonds": 0}, "structure_from_the_learned_potentials": {"cell_angstrom": [10.5, 10.5, 29.0], "elements": "Si Si Si Si O Si O O O O O O O O Si O Si O O O O Si Si O Si O Si Si O Si O Si O O Si O O Si Si O Si O O O Si O Si O O O O O O O O Si O O O Si O O O O O O Si O O O Si O O O O Hf Hf Hf O O Hf O Hf O Hf O O Hf O O Hf Hf O O Hf Hf O O Hf Hf O O O O Hf O O Hf O Hf O O Hf O O O O O O O Hf O O O O Hf Hf O O O O O Hf Hf O O O O O O O O Hf Hf O Sn O O Sn O O O Ce O O Sn O Sn O O O O O Ce Sn O O Sn", "tags": "101101010100101010011001100100000010100100011100110111110010110101011110122222222111122111122121111111221112212121212212111211212211122212122222111111111111111111111111", "positions_angstrom": [[7.99, 7.778, 12.961], [0.029, 0.477, 6.085], [4.997, 3.338, 12.4], [1.575, 1.66, 9.944], [0.359, 4.674, 5.446], [9.157, 2.488, 10.842], [9.82, 3.483, 7.468], [8.366, 1.26, 11.602], [0.684, 6.24, 7.655], [7.682, 9.049, 11.96], [0.181, 1.954, 5.433], [3.672, 9.9, 7.737], [0.064, 7.309, 9.98], [10.15, 7.222, 5.457], [4.508, 4.108, 9.379], [7.643, 7.976, 5.535], [10.344, 6.03, 8.997], [6.54, 6.491, 7.333], [8.519, 3.264, 5.165], [3.683, 2.658, 13.093], [2.383, 10.262, 18.406], [5.299, 6.483, 8.345], [2.772, 0.63, 7.136], [1.958, 5.432, 11.959], [8.673, 10.167, 11.301], [7.267, 3.893, 7.387], [9.726, 9.904, 8.606], [1.902, 4.587, 10.578], [4.418, 3.445, 7.836], [9.18, 8.419, 5.961], [9.658, 9.838, 5.286], [4.358, 3.107, 6.266], [4.987, 6.878, 5.254], [2.139, 1.494, 8.364], [8.926, 4.872, 12.938], [1.559, 10.446, 6.293], [3.632, 9.959, 12.985], [0.732, 6.16, 6.025], [6.57, 6.749, 5.744], [5.206, 7.977, 8.922], [3.713, 6.039, 5.917], [9.44, 8.628, 7.58], [3.912, 6.239, 7.521], [4.855, 3.262, 10.729], [3.901, 8.901, 8.986], [1.946, 8.579, 11.437], [8.556, 4.02, 8.342], [9.779, 0.637, 7.53], [4.933, 4.294, 15.792], [0.728, 9.648, 16.592], [2.232, 6.563, 5.524], [10.446, 1.801, 10.117], [5.618, 5.296, 9.369], [10.133, 9.885, 11.903], [8.277, 3.149, 9.666], [1.284, 8.367, 9.966], [7.074, 5.351, 5.094], [8.817, 5.601, 8.665], [7.89, 4.27, 14.023], [9.993, 3.36, 5.856], [0.482, 4.813, 9.844], [2.144, 0.616, 11.024], [3.708, 4.437, 5.569], [0.668, 9.715, 9.296], [3.584, 1.677, 6.177], [2.552, 7.983, 9.052], [7.146, 3.866, 5.762], [2.059, 3.007, 10.684], [4.124, 9.676, 10.385], [8.568, 10.001, 9.698], [3.0, 9.86, 11.532], [5.812, 2.971, 5.532], [0.659, 5.286, 20.186], [0.624, 6.602, 23.853], [7.627, 6.602, 23.846], [4.127, 10.483, 22.375], [5.876, 2.648, 23.476], [7.626, 10.485, 22.377], [5.876, 4.118, 22.083], [9.379, 6.647, 21.89], [9.376, 2.647, 23.482], [1.162, 2.346, 18.576], [9.518, 5.546, 16.061], [8.956, 8.375, 18.861], [0.207, 9.63, 18.692], [5.878, 6.646, 21.89], [9.377, 4.119, 22.092], [3.821, 5.726, 16.659], [6.093, 8.204, 18.581], [9.266, 0.299, 17.933], [4.228, 9.295, 18.418], [7.627, 5.233, 22.373], [7.622, 3.795, 23.903], [10.211, 5.338, 13.924], [0.627, 5.235, 22.378], [5.716, 6.572, 19.733], [6.801, 2.934, 19.071], [3.046, 7.471, 17.706], [9.451, 6.665, 19.753], [2.478, 1.284, 19.713], [2.716, 1.871, 15.92], [0.8, 7.788, 19.499], [2.373, 1.399, 21.893], [2.375, 9.371, 22.092], [5.615, 8.929, 15.182], [0.027, 3.736, 16.446], [5.718, 0.229, 18.11], [0.624, 10.485, 22.379], [5.878, 1.395, 21.893], [1.939, 8.192, 16.094], [2.373, 6.65, 21.895], [5.322, 5.347, 18.103], [4.126, 5.234, 22.374], [4.173, 2.376, 18.84], [4.128, 6.6, 23.849], [6.575, 7.546, 13.74], [9.376, 9.37, 22.087], [4.127, 3.793, 23.901], [4.17, 0.153, 20.246], [5.877, 9.368, 22.086], [5.92, 1.357, 19.835], [7.653, 5.997, 15.918], [7.6, 5.912, 20.183], [0.626, 1.353, 23.854], [9.19, 8.186, 13.961], [5.554, 3.34, 17.646], [2.376, 2.647, 23.479], [6.834, 2.484, 16.307], [7.625, 9.044, 23.903], [0.623, 9.045, 23.904], [0.751, 0.201, 20.272], [4.0, 7.945, 19.942], [2.489, 6.605, 19.699], [2.375, 7.898, 23.48], [4.127, 9.042, 23.903], [0.627, 3.795, 23.906], [8.392, 6.292, 12.302], [7.627, 1.352, 23.852], [4.08, 5.434, 20.331], [4.126, 1.351, 23.848], [2.376, 4.12, 22.09], [9.376, 1.398, 21.896], [5.877, 7.896, 23.476], [9.375, 7.896, 23.476], [9.418, 3.699, 11.93], [10.436, 9.764, 13.845], [2.388, 5.113, 18.095], [6.264, 2.425, 12.847], [7.544, 9.709, 18.19], [9.532, 5.398, 18.158], [5.396, 0.415, 14.627], [2.537, 6.156, 15.134], [7.303, 1.712, 14.526], [1.414, 8.277, 14.054], [3.848, 9.268, 16.182], [6.201, 5.537, 14.594], [7.146, 9.364, 16.215], [3.478, 1.054, 14.228], [5.239, 4.876, 12.944], [3.142, 4.973, 9.642], [9.382, 0.767, 14.709], [0.321, 6.966, 16.281], [1.437, 0.548, 14.238], [0.698, 1.496, 16.215], [0.652, 4.208, 18.376], [5.04, 6.959, 15.616], [7.401, 0.034, 20.149], [1.407, 6.351, 13.554]]}, "structure_after_r2SCAN": {"cell_angstrom": [10.5, 10.5, 29.0], "elements": "Si Si Si Si O Si O O O O O O O O Si O Si O O O O Si Si O Si O Si Si O Si O Si O O Si O O Si Si O Si O O O Si O Si O O O O O O O O Si O O O Si O O O O O O Si O O O Si O O O O Hf Hf Hf O O Hf O Hf O Hf O O Hf O O Hf Hf O O Hf Hf O O Hf Hf O O O O Hf O O Hf O Hf O O Hf O O O O O O O Hf O O O O Hf Hf O O O O O Hf Hf O O O O O O O O Hf Hf O Sn O O Sn O O O Ce O O Sn O Sn O O O O O Ce Sn O O Sn", "tags": "101101010100101010011001100100000010100100011100110111110010110101011110122222222111122111122121111111221112212121212212111211212211122212122222111111111111111111111111", "positions_angstrom": [[7.86, 7.68, 12.893], [0.029, 0.477, 6.085], [4.915, 3.216, 12.324], [1.559, 1.611, 9.944], [0.359, 4.674, 5.446], [9.123, 2.41, 10.807], [9.82, 3.483, 7.468], [8.323, 1.187, 11.564], [0.684, 6.24, 7.655], [7.593, 8.981, 11.908], [0.181, 1.954, 5.433], [3.672, 9.9, 7.737], [0.062, 7.29, 9.978], [10.15, 7.222, 5.457], [4.482, 4.099, 9.356], [7.643, 7.976, 5.535], [10.341, 6.019, 8.991], [6.54, 6.491, 7.333], [8.519, 3.264, 5.165], [3.601, 2.534, 13.009], [2.149, 10.0, 18.227], [5.299, 6.483, 8.345], [2.772, 0.63, 7.136], [1.98, 5.386, 11.905], [8.615, 10.09, 11.276], [7.267, 3.893, 7.387], [9.726, 9.904, 8.606], [1.871, 4.534, 10.534], [4.418, 3.445, 7.836], [9.18, 8.419, 5.961], [9.658, 9.838, 5.286], [4.358, 3.107, 6.266], [4.987, 6.878, 5.254], [2.139, 1.494, 8.364], [8.814, 4.779, 12.869], [1.559, 10.446, 6.293], [3.621, 9.846, 12.987], [0.732, 6.16, 6.025], [6.57, 6.749, 5.744], [5.21, 7.979, 8.914], [3.713, 6.039, 5.917], [9.44, 8.628, 7.58], [3.912, 6.239, 7.521], [4.789, 3.186, 10.661], [3.898, 8.895, 8.98], [1.934, 8.543, 11.414], [8.556, 4.02, 8.342], [9.779, 0.637, 7.53], [4.775, 4.092, 15.641], [0.513, 9.485, 16.364], [2.232, 6.563, 5.524], [10.422, 1.727, 10.097], [5.581, 5.299, 9.387], [10.063, 9.785, 11.89], [8.266, 3.108, 9.636], [1.28, 8.348, 9.945], [7.074, 5.351, 5.094], [8.817, 5.601, 8.665], [7.802, 4.155, 13.964], [9.993, 3.36, 5.856], [0.446, 4.785, 9.831], [2.136, 0.579, 11.034], [3.708, 4.437, 5.569], [0.667, 9.704, 9.289], [3.584, 1.677, 6.177], [2.551, 7.973, 9.033], [7.146, 3.866, 5.762], [2.004, 2.964, 10.686], [4.118, 9.66, 10.383], [8.542, 9.955, 9.67], [2.987, 9.81, 11.527], [5.812, 2.971, 5.532], [0.453, 5.005, 20.034], [0.402, 6.296, 23.701], [7.405, 6.296, 23.694], [3.905, 10.177, 22.223], [5.654, 2.342, 23.324], [7.404, 10.179, 22.225], [5.654, 3.812, 21.931], [9.156, 6.341, 21.738], [9.153, 2.341, 23.33], [0.939, 2.1, 18.445], [9.346, 5.385, 15.962], [8.733, 8.093, 18.721], [-0.013, 9.354, 18.522], [5.655, 6.34, 21.738], [9.155, 3.813, 21.94], [3.651, 5.511, 16.522], [5.871, 7.942, 18.445], [9.04, 0.011, 17.81], [4.028, 9.037, 18.312], [7.405, 4.927, 22.221], [7.4, 3.489, 23.751], [10.099, 5.248, 13.842], [0.405, 4.929, 22.226], [5.502, 6.304, 19.603], [6.548, 2.696, 18.972], [2.888, 7.235, 17.586], [9.229, 6.396, 19.619], [2.251, 0.996, 19.572], [2.614, 1.785, 15.862], [0.583, 7.518, 19.343], [2.151, 1.093, 21.741], [2.153, 9.065, 21.94], [5.403, 8.782, 15.03], [-0.134, 3.538, 16.276], [5.511, -0.02, 17.961], [0.402, 10.179, 22.227], [5.656, 1.089, 21.741], [1.774, 8.007, 16.016], [2.15, 6.344, 21.743], [5.124, 5.092, 17.966], [3.904, 4.928, 22.222], [3.946, 2.099, 18.721], [3.906, 6.294, 23.697], [6.424, 7.433, 13.618], [9.153, 9.064, 21.935], [3.905, 3.487, 23.749], [3.94, -0.134, 20.084], [5.655, 9.062, 21.934], [5.692, 1.092, 19.699], [7.498, 5.902, 15.821], [7.384, 5.646, 20.021], [0.404, 1.047, 23.702], [9.053, 8.072, 13.906], [5.33, 3.096, 17.534], [2.154, 2.341, 23.327], [6.741, 2.393, 16.234], [7.403, 8.738, 23.751], [0.401, 8.739, 23.752], [0.529, -0.099, 20.106], [3.796, 7.677, 19.83], [2.281, 6.348, 19.57], [2.153, 7.592, 23.328], [3.905, 8.736, 23.751], [0.404, 3.489, 23.754], [8.276, 6.193, 12.229], [7.404, 1.046, 23.7], [3.859, 5.15, 20.17], [3.903, 1.045, 23.696], [2.154, 3.814, 21.938], [9.154, 1.092, 21.744], [5.654, 7.59, 23.324], [9.153, 7.59, 23.324], [9.371, 3.61, 11.898], [10.331, 9.634, 13.839], [2.191, 4.88, 17.932], [6.173, 2.289, 12.753], [7.323, 9.432, 18.058], [9.321, 5.125, 18.021], [5.288, 0.358, 14.658], [2.345, 6.006, 15.042], [7.191, 1.606, 14.46], [1.288, 8.148, 13.974], [3.667, 9.074, 16.069], [6.061, 5.401, 14.526], [6.938, 9.11, 16.079], [3.385, 0.971, 14.193], [5.175, 4.747, 12.856], [3.094, 4.922, 9.586], [9.283, 0.659, 14.666], [0.138, 6.805, 16.248], [1.352, 0.455, 14.125], [0.568, 1.334, 16.108], [0.466, 3.971, 18.231], [4.851, 6.789, 15.477], [7.159, -0.251, 20.0], [1.279, 6.248, 13.444]]}, "run_times": ["melt and quench of 2 cells with the learned potential PET-MAD, 64 runs (168 atoms): 2,030 to 7,468 s each on 4 vCPUs (AMD EPYC, Intel Xeon).", "r²SCAN relaxation, 128 runs (168 atoms): 374 to 7,427 s each on 16 vCPUs (AMD EPYC, Intel Xeon).", "HSE06 single point, 3 runs (168 atoms): 549 to 1,929 s each on 16 vCPUs (AMD EPYC, Intel Xeon)."]}